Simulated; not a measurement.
{"formula": "CaYNi2P2", "space_group": "P-3m1", "property": "electric field gradients and quadrupole couplings", "method": {"name": "r²SCAN", "program": "our DFT code", "known_error": "In our tests on 74 crystals, 83 quadrupole couplings of various elements lay typically 10% from the measured ones, and within 25% four times in five, though small ones can be far off."}, "notes": ["The gradients are for atoms at rest. Vzz is the tensor's principal value of largest size. A coupling is the size of eQVzz/h, for the isotope's tabulated quadrupole moment Q (Stone, IAEA, INDC(NDS)-0833, 2021).", "The gradient at Ni is less sure than the known error says. In our repeats of gradients over 0.3 × 10²¹ V/m² that passed our other checks, our DFT code's and VASP's sizes differed by over a quarter at 17 of 48 sites of Ni and 12 of 44 of Ir, against 4% of all others."], "caution": "Some of these results are doubtful; see the notes after them.", "structure": {"cell": {"a": 3.86, "c": 8.023}, "sites": [["Ca", "1a", 0, 0, 0], ["Y", "1b", 0, 0, 0.5], ["Ni", "2d", "1/3", "2/3", 0.2601], ["P", "2d", "1/3", "2/3", 0.743]], "relaxed_in": "r²SCAN", "starting_structure": "a calculated one from the Alexandria database"}, "values": {"sites": {"Ca": {"Vzz_1e21_V_per_m2": -1.31, "asymmetry": 0.0, "Vzz_axis": "along c", "isotope": "43Ca", "quadrupole_coupling_size_MHz": 1.29, "highest_NQR_line_MHz": 0.277}, "Y": {"Vzz_1e21_V_per_m2": -2.02, "asymmetry": 0.0}, "Ni": {"Vzz_1e21_V_per_m2": 4.14, "asymmetry": 0.0, "isotope": "61Ni", "quadrupole_coupling_size_MHz": 16.2, "highest_NQR_line_MHz": 8.11}, "P": {"Vzz_1e21_V_per_m2": -0.11, "asymmetry": 0.0}}}, "ground_state": {"method": "r²SCAN", "program": "our DFT code", "energy_above_hull_meV_per_atom": 0, "magnetic_order": "none"}, "notes_on_the_results": {"notes": ["At Y, Ni and P, a coarser mesh of k-points may change the gradient by up to a quarter, or by 0.04 × 10²¹ V/m² where it is small."]}, "run_times": {"this_property": ["Our DFT code, r²SCAN single point with electric field gradients (6 atoms, 4,320 k-points): 12 s on 16 vCPUs (AMD EPYC).", "Our DFT code, r²SCAN single point with electric field gradients (6 atoms, 1,944 k-points): 18 s on 4 vCPUs (AMD EPYC).", "Together these used 4.4 vCPU-minutes."]}}